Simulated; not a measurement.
{"material": "monolayer PtSe₂ on Sc(0001)", "family": "contacts to monolayer semiconductors", "design": {"channel": "PtSe2", "contact": "Sc", "face": null}, "system": "monolayer PtSe₂ on Sc(0001)", "channel": "PtSe₂", "contact": "Sc", "contact_structure": "hcp", "contact_face": "(0001)", "method": "One unstrained sheet on a slab of the contact, relaxed in r²SCAN+rVV10 by our DFT code, with 0.1 eV of Gaussian smearing, from a structure that the learned potential PET-MAD had chosen and relaxed. The free sheet's HSE06 band edges, with spin–orbit shifts from r²SCAN in VASP, are placed by the electrostatic potential at the sheet's innermost atoms. The values are the cells' weighted mean.", "check_against_measurements": {"summary": "Against published spectra of 18 monolayers on clean conductors (such as those of Bruix et al.), hole barriers were 0.20 eV off (root mean square, and 0.64 at worst), and the change from one channel to another 0.13 eV off, while three monolayer transistors' electron barriers (Xing et al. and Liu et al.) were 0.16 to 0.63 eV under the calculated ones. The change from one contact to another is much less sure: in those spectra it was 0.23 eV off, no better than predicting no change (0.20), and in devices, mostly of thicker flakes that were calculated as one sheet, it was 0.34 eV off against 0.42, a gain that rests on one laboratory's series, with only 5 of 14 large calculated changes measured at half their size or more. One more measured contact gave no result, as its relaxation didn't settle. A later comparison, with one spectrum each of MoSSe, WSSe, PtTe₂, phosphorene, arsenene and PbI₂ (such as that of Sakano et al.), was worse: their hole barriers were 0.38 eV off (0.73 for phosphorene), and a change of channel 0.41 eV, against 0.73 for predicting none. Beyond those, only the dichalcogenides of Mo and W, PtSe₂, InSe and GaSe were compared. The other properties, the metallic compounds and most of the other contacts weren't.", "properties": {"electron barrier": {"bar": "missed, with an error of 0.23 eV in a change of contact in spectra, against 0.20 for predicting no change, though it met the bar in devices and, over all the spectra, for a change of channel", "least_change_taken_as_resolved": "0.45 eV"}, "hole barrier": {"bar": "missed, with an error of 0.23 eV in a change of contact in spectra, against 0.20 for predicting no change, though it met the bar in devices and, over all the spectra, for a change of channel", "least_change_taken_as_resolved": "0.45 eV"}}, "failed": {"a barrier's change between two contacts, against spectra": "an error in a change of 0.23 eV, against a bar of 0.40 and 0.20 for predicting no change, though it beat that against devices"}}, "limits": "This is an ideal, clean and static contact to an undoped sheet, unlike a metal that is evaporated straight onto one. The free sheet's edges are moved rigidly, which leaves out the contact's screening of the gap and the mixing of their states. Barriers read from transistors can be far lower. Only pure Fe, Co and Ni have spin, and no charge density wave is looked for. The sheet can shift one thin slab's work function by up to about 0.3 eV.", "caution": "Some of these results are doubtful; see the notes after them.", "definitions": "The electron barrier is the sheet's conduction edge less the Fermi level, and the hole barrier the Fermi level less its valence edge. The spacing is between the two facing planes of atoms. The work of separation parts the two without letting either relax.", "free_sheet": {"structure": "1T", "lattice_A": [3.684, 3.684], "ionisation_energy_eV": 5.874, "electron_affinity_eV": 4.133}, "values": {"electron_barrier_eV": 1.457, "hole_barrier_eV": 0.284, "work_function_of_slab_underside_eV": 3.652, "vacuum_level_change_on_adding_sheet_eV": 1.436, "rigid_work_of_separation_J_per_m2": 3.705, "spacing_between_outer_planes_A": 1.961}, "cells": [{"contact_thickness": "4 planes", "contact_strains": [0.0005, 0.0005], "area_A2": 152.83, "weight": 0.5, "values": {"electron_barrier_eV": 1.292, "hole_barrier_eV": 0.45, "work_function_of_slab_underside_eV": 3.643, "vacuum_level_change_on_adding_sheet_eV": 1.33, "rigid_work_of_separation_J_per_m2": 2.881, "spacing_between_outer_planes_A": 2.018}, "largest_force_eV_per_A": 0.029, "structure_from_learned_potential": {"cell_A": [[-3.684, 12.763, 0.0], [-9.211, -9.572, 0.0], [0.0, 0.0, 26.906]], "symbols": ["Pt", "Se", "Se", "Pt", "Se", "Se", "Pt", "Se", "Se", "Pt", "Se", "Se", "Pt", "Se", "Se", "Pt", "Se", "Se", "Pt", "Se", "Se", "Pt", "Se", "Se", "Pt", "Se", "Se", "Pt", "Se", "Se", "Pt", "Se", "Se", "Pt", "Se", "Se", "Pt", "Se", "Se", "Sc", "Sc", "Sc", "Sc", "Sc", "Sc", "Sc", "Sc", "Sc", "Sc", "Sc", "Sc", "Sc", "Sc", "Sc", "Sc", "Sc", "Sc", "Sc", "Sc", "Sc", "Sc", "Sc", "Sc", "Sc", "Sc", "Sc", "Sc", "Sc", "Sc", "Sc", "Sc", "Sc", "Sc", "Sc", "Sc", "Sc", "Sc", "Sc", "Sc", "Sc", "Sc", "Sc", "Sc", "Sc", "Sc", "Sc", "Sc", "Sc", "Sc", "Sc", "Sc", "Sc", "Sc", "Sc", "Sc", "Sc", "Sc", "Sc", "Sc", "Sc", "Sc", "Sc", "Sc"], "positions_A": [[-19.049, -4.488, 18.272], [-19.068, -2.381, 19.495], [-17.27, -3.592, 16.828], [-20.791, -1.252, 18.126], [-20.623, 0.948, 19.5], [-18.889, -0.27, 16.702], [-22.456, 1.976, 18.277], [-22.446, 4.012, 19.632], [-20.301, 3.215, 16.456], [-17.084, -1.436, 18.128], [-16.959, 0.622, 19.499], [-15.173, -0.792, 16.454], [-18.778, 1.871, 18.134], [-18.81, 3.928, 19.538], [-16.824, 2.792, 16.831], [-20.628, 5.073, 18.287], [-20.229, 6.922, 19.906], [-18.823, 6.154, 16.759], [-15.151, 1.7, 18.277], [-15.23, 4.532, 19.898], [-13.408, 2.856, 17.034], [-17.019, 5.067, 18.266], [-17.036, 7.188, 19.592], [-15.282, 6.149, 16.751], [-18.883, 8.204, 18.259], [-18.978, 10.324, 19.53], [-17.046, 9.212, 16.74], [-11.518, 1.852, 18.403], [-11.608, 4.078, 19.624], [-9.706, 2.988, 17.044], [-13.436, 5.12, 18.277], [-13.342, 7.27, 19.528], [-11.991, 6.332, 16.442], [-15.225, 8.254, 18.253], [-15.658, 10.066, 19.892], [-13.36, 9.558, 16.829], [-17.071, 11.321, 18.277], [-17.082, 13.425, 19.625], [-15.126, 12.476, 17.034], [-2.919, 9.63, 14.552], [-5.072, 7.194, 14.531], [-2.009, 6.283, 14.646], [-7.195, 4.691, 14.647], [-4.144, 3.982, 14.735], [-0.916, 3.188, 14.529], [-9.639, 2.235, 14.552], [-6.458, 1.58, 14.533], [-3.231, 0.985, 14.643], [0.123, 0.113, 14.554], [-9.174, -1.034, 15.029], [-5.631, -1.484, 14.876], [-2.292, -1.905, 15.048], [-7.879, -4.132, 14.871], [-4.461, -4.756, 14.872], [-6.492, -7.426, 15.027], [-10.593, -1.33, 12.12], [-3.684, 5.85, 12.12], [-9.672, -4.52, 12.12], [-5.987, 3.457, 12.12], [-2.763, 2.659, 12.12], [-8.751, -7.711, 12.12], [-8.29, 1.064, 12.12], [-5.066, 0.266, 12.12], [-1.842, -0.532, 12.12], [-11.514, 1.861, 12.12], [-7.369, -2.127, 12.12], [-4.145, -2.925, 12.12], [-4.606, 9.041, 12.12], [-6.448, -5.318, 12.12], [-6.908, 6.648, 12.12], [-9.211, 4.254, 12.12], [-2.763, 9.572, 9.527], [-5.066, 7.179, 9.527], [-1.842, 6.382, 9.527], [-7.369, 4.786, 9.527], [-4.145, 3.988, 9.527], [-0.921, 3.191, 9.527], [-9.672, 2.393, 9.527], [-6.448, 1.595, 9.527], [-3.224, 0.798, 9.527], [0.0, 0.0, 9.527], [-8.751, -0.798, 9.527], [-5.527, -1.595, 9.527], [-2.303, -2.393, 9.527], [-7.829, -3.988, 9.527], [-4.606, -4.786, 9.527], [-6.908, -7.179, 9.527], [-10.593, -1.33, 7.0], [-3.684, 5.85, 7.0], [-9.672, -4.52, 7.0], [-5.987, 3.457, 7.0], [-2.763, 2.659, 7.0], [-8.751, -7.711, 7.0], [-8.29, 1.064, 7.0], [-5.066, 0.266, 7.0], [-1.842, -0.532, 7.0], [-11.514, 1.861, 7.0], [-7.369, -2.127, 7.0], [-4.145, -2.925, 7.0], [-4.606, 9.041, 7.0], [-6.448, -5.318, 7.0], [-6.908, 6.648, 7.0], [-9.211, 4.254, 7.0]]}, "structure_after_dft": {"cell_A": [[-3.684, 12.763, 0.0], [-9.211, -9.572, 0.0], [0.0, 0.0, 26.906]], "symbols": ["Pt", "Se", "Se", "Pt", "Se", "Se", "Pt", "Se", "Se", "Pt", "Se", "Se", "Pt", "Se", "Se", "Pt", "Se", "Se", "Pt", "Se", "Se", "Pt", "Se", "Se", "Pt", "Se", "Se", "Pt", "Se", "Se", "Pt", "Se", "Se", "Pt", "Se", "Se", "Pt", "Se", "Se", "Sc", "Sc", "Sc", "Sc", "Sc", "Sc", "Sc", "Sc", "Sc", "Sc", "Sc", "Sc", "Sc", "Sc", "Sc", "Sc", "Sc", "Sc", "Sc", "Sc", "Sc", "Sc", "Sc", "Sc", "Sc", "Sc", "Sc", "Sc", "Sc", "Sc", "Sc", "Sc", "Sc", "Sc", "Sc", "Sc", "Sc", "Sc", "Sc", "Sc", "Sc", "Sc", "Sc", "Sc", "Sc", "Sc", "Sc", "Sc", "Sc", "Sc", "Sc", "Sc", "Sc", "Sc", "Sc", "Sc", "Sc", "Sc", "Sc", "Sc", "Sc", "Sc", "Sc", "Sc"], "positions_A": [[-18.994, -4.508, 18.421], [-19.036, -2.361, 19.586], [-17.332, -3.538, 16.764], [-20.782, -1.219, 18.244], [-20.62, 0.92, 19.585], [-18.882, -0.265, 16.738], [-22.497, 1.958, 18.416], [-22.394, 4.086, 19.644], [-20.297, 3.137, 16.614], [-17.103, -1.435, 18.243], [-16.982, 0.645, 19.587], [-15.233, -0.74, 16.619], [-18.757, 1.858, 18.244], [-18.768, 4.013, 19.522], [-16.821, 2.712, 16.766], [-20.632, 5.148, 18.242], [-20.585, 7.194, 19.628], [-18.828, 6.188, 16.66], [-15.147, 1.758, 18.42], [-15.274, 4.099, 19.631], [-13.394, 2.752, 16.995], [-17.019, 5.028, 18.148], [-17.042, 7.178, 19.495], [-15.285, 6.126, 16.662], [-18.909, 8.24, 18.144], [-18.912, 10.261, 19.521], [-16.997, 9.23, 16.661], [-11.511, 1.864, 18.467], [-11.678, 4.089, 19.646], [-9.802, 3.051, 16.993], [-13.48, 5.084, 18.245], [-13.431, 7.266, 19.524], [-11.907, 6.383, 16.618], [-15.185, 8.271, 18.152], [-15.245, 10.254, 19.628], [-13.278, 9.602, 16.763], [-16.998, 11.312, 18.242], [-17.038, 13.369, 19.645], [-15.022, 12.556, 16.99], [-2.89, 9.63, 14.545], [-5.081, 7.298, 14.589], [-1.975, 6.264, 14.659], [-7.202, 4.73, 14.659], [-4.144, 3.989, 14.642], [-0.811, 3.144, 14.589], [-9.657, 2.251, 14.549], [-6.542, 1.526, 14.587], [-3.258, 0.972, 14.661], [0.115, 0.082, 14.547], [-9.127, -1.006, 15.004], [-5.666, -1.498, 14.932], [-2.294, -1.966, 15.0], [-7.841, -4.158, 14.93], [-4.452, -4.712, 14.93], [-6.541, -7.401, 15.001], [-10.593, -1.33, 12.127], [-3.684, 5.85, 12.127], [-9.672, -4.52, 12.127], [-5.987, 3.457, 12.127], [-2.763, 2.659, 12.127], [-8.751, -7.711, 12.127], [-8.29, 1.064, 12.127], [-5.066, 0.266, 12.127], [-1.842, -0.532, 12.127], [-11.514, 1.861, 12.127], [-7.369, -2.127, 12.127], [-4.145, -2.925, 12.127], [-4.606, 9.041, 12.127], [-6.448, -5.318, 12.127], [-6.908, 6.648, 12.127], [-9.211, 4.254, 12.127], [-2.763, 9.572, 9.53], [-5.066, 7.179, 9.53], [-1.842, 6.382, 9.53], [-7.369, 4.786, 9.53], [-4.145, 3.988, 9.53], [-0.921, 3.191, 9.53], [-9.672, 2.393, 9.53], [-6.448, 1.595, 9.53], [-3.224, 0.798, 9.53], [0.0, 0.0, 9.53], [-8.751, -0.798, 9.53], [-5.527, -1.595, 9.53], [-2.303, -2.393, 9.53], [-7.829, -3.988, 9.53], [-4.606, -4.786, 9.53], [-6.908, -7.179, 9.53], [-10.593, -1.33, 7.01], [-3.684, 5.85, 7.01], [-9.672, -4.52, 7.01], [-5.987, 3.457, 7.01], [-2.763, 2.659, 7.01], [-8.751, -7.711, 7.01], [-8.29, 1.064, 7.01], [-5.066, 0.266, 7.01], [-1.842, -0.532, 7.01], [-11.514, 1.861, 7.01], [-7.369, -2.127, 7.01], [-4.145, -2.925, 7.01], [-4.606, 9.041, 7.01], [-6.448, -5.318, 7.01], [-6.908, 6.648, 7.01], [-9.211, 4.254, 7.01]]}}, {"contact_thickness": "5 planes", "contact_strains": [0.0005, 0.0005], "area_A2": 152.83, "weight": 0.5, "values": {"electron_barrier_eV": 1.623, "hole_barrier_eV": 0.118, "work_function_of_slab_underside_eV": 3.661, "vacuum_level_change_on_adding_sheet_eV": 1.541, "rigid_work_of_separation_J_per_m2": 4.528, "spacing_between_outer_planes_A": 1.903}, "largest_force_eV_per_A": 0.026, "structure_from_learned_potential": {"cell_A": [[-3.684, 12.763, 0.0], [-9.211, -9.572, 0.0], [0.0, 0.0, 29.478]], "symbols": ["Pt", "Se", "Se", "Pt", "Se", "Se", "Pt", "Se", "Se", "Pt", "Se", "Se", "Pt", "Se", "Se", "Pt", "Se", "Se", "Pt", "Se", "Se", "Pt", "Se", "Se", "Pt", "Se", "Se", "Pt", "Se", "Se", "Pt", "Se", "Se", "Pt", "Se", "Se", "Pt", "Se", "Se", "Sc", "Sc", "Sc", "Sc", "Sc", "Sc", "Sc", "Sc", "Sc", "Sc", "Sc", "Sc", "Sc", "Sc", "Sc", "Sc", "Sc", "Sc", "Sc", "Sc", "Sc", "Sc", "Sc", "Sc", "Sc", "Sc", "Sc", "Sc", "Sc", "Sc", "Sc", "Sc", "Sc", "Sc", "Sc", "Sc", "Sc", "Sc", "Sc", "Sc", "Sc", "Sc", "Sc", "Sc", "Sc", "Sc", "Sc", "Sc", "Sc", "Sc", "Sc", "Sc", "Sc", "Sc", "Sc", "Sc", "Sc", "Sc", "Sc", "Sc", "Sc", "Sc", "Sc", "Sc", "Sc", "Sc", "Sc", "Sc", "Sc", "Sc", "Sc", "Sc", "Sc", "Sc", "Sc", "Sc", "Sc", "Sc", "Sc", "Sc"], "positions_A": [[-7.686, -6.064, 20.899], [-7.726, -3.886, 22.228], [-5.968, -4.934, 19.431], [-9.536, -2.869, 20.849], [-9.594, -0.759, 22.15], [-7.666, -1.822, 19.406], [-11.43, 0.238, 20.794], [-11.302, 2.286, 22.18], [-9.519, 0.93, 19.149], [-5.87, -2.817, 20.893], [-5.96, -0.785, 22.342], [-4.01, -1.521, 19.427], [-7.677, 0.295, 20.898], [-7.707, 2.361, 22.31], [-5.735, 1.49, 19.64], [-9.487, 3.408, 20.992], [-9.585, 5.932, 22.434], [-7.721, 4.537, 19.716], [-3.935, 0.453, 20.984], [-3.888, 2.53, 22.328], [-1.871, 1.595, 19.222], [-5.836, 3.568, 21.088], [-5.951, 5.761, 22.331], [-4.028, 4.691, 19.707], [-7.78, 6.766, 20.942], [-7.728, 8.93, 22.202], [-6.312, 7.99, 19.18], [-0.241, 0.314, 20.807], [-0.248, 2.392, 22.191], [1.704, 1.187, 19.438], [-2.082, 3.553, 20.942], [-1.744, 5.48, 22.478], [-0.268, 4.595, 19.407], [-4.164, 6.763, 21.001], [-4.202, 8.876, 22.199], [-2.428, 7.652, 19.477], [-5.941, 9.983, 20.809], [-5.772, 12.165, 22.2], [-4.048, 10.937, 19.405], [-2.578, 9.64, 17.522], [-4.707, 7.042, 17.487], [-1.689, 6.296, 17.303], [-7.277, 4.869, 17.177], [-4.145, 3.864, 17.231], [-0.962, 3.173, 17.235], [-9.724, 2.752, 17.417], [-6.588, 1.63, 17.205], [-3.492, 0.631, 17.509], [-0.076, 0.126, 17.535], [-8.742, -0.776, 17.206], [-5.63, -1.667, 17.305], [-2.269, -2.5, 17.533], [-7.797, -3.975, 17.384], [-4.505, -4.781, 17.231], [-6.884, -6.985, 17.293], [-10.593, -1.33, 14.769], [-3.684, 5.85, 14.769], [-9.672, -4.52, 14.769], [-5.987, 3.457, 14.769], [-2.763, 2.659, 14.769], [-8.751, -7.711, 14.769], [-8.29, 1.064, 14.769], [-5.066, 0.266, 14.769], [-1.842, -0.532, 14.769], [-11.514, 1.861, 14.769], [-7.369, -2.127, 14.769], [-4.145, -2.925, 14.769], [-4.606, 9.041, 14.769], [-6.448, -5.318, 14.769], [-6.908, 6.648, 14.769], [-9.211, 4.254, 14.769], [-2.763, 9.572, 12.144], [-5.066, 7.179, 12.144], [-1.842, 6.382, 12.144], [-7.369, 4.786, 12.144], [-4.145, 3.988, 12.144], [-0.921, 3.191, 12.144], [-9.672, 2.393, 12.144], [-6.448, 1.595, 12.144], [-3.224, 0.798, 12.144], [0.0, 0.0, 12.144], [-8.751, -0.798, 12.144], [-5.527, -1.595, 12.144], [-2.303, -2.393, 12.144], [-7.829, -3.988, 12.144], [-4.606, -4.786, 12.144], [-6.908, -7.179, 12.144], [-10.593, -1.33, 9.526], [-3.684, 5.85, 9.526], [-9.672, -4.52, 9.526], [-5.987, 3.457, 9.526], [-2.763, 2.659, 9.526], [-8.751, -7.711, 9.526], [-8.29, 1.064, 9.526], [-5.066, 0.266, 9.526], [-1.842, -0.532, 9.526], [-11.514, 1.861, 9.526], [-7.369, -2.127, 9.526], [-4.145, -2.925, 9.526], [-4.606, 9.041, 9.526], [-6.448, -5.318, 9.526], [-6.908, 6.648, 9.526], [-9.211, 4.254, 9.526], [-2.763, 9.572, 7.0], [-5.066, 7.179, 7.0], [-1.842, 6.382, 7.0], [-7.369, 4.786, 7.0], [-4.145, 3.988, 7.0], [-0.921, 3.191, 7.0], [-9.672, 2.393, 7.0], [-6.448, 1.595, 7.0], [-3.224, 0.798, 7.0], [0.0, 0.0, 7.0], [-8.751, -0.798, 7.0], [-5.527, -1.595, 7.0], [-2.303, -2.393, 7.0], [-7.829, -3.988, 7.0], [-4.606, -4.786, 7.0], [-6.908, -7.179, 7.0]]}, "structure_after_dft": {"cell_A": [[-3.684, 12.763, 0.0], [-9.211, -9.572, 0.0], [0.0, 0.0, 29.478]], "symbols": ["Pt", "Se", "Se", "Pt", "Se", "Se", "Pt", "Se", "Se", "Pt", "Se", "Se", "Pt", "Se", "Se", "Pt", "Se", "Se", "Pt", "Se", "Se", "Pt", "Se", "Se", "Pt", "Se", "Se", "Pt", "Se", "Se", "Pt", "Se", "Se", "Pt", "Se", "Se", "Pt", "Se", "Se", "Sc", "Sc", "Sc", "Sc", "Sc", "Sc", "Sc", "Sc", "Sc", "Sc", "Sc", "Sc", "Sc", "Sc", "Sc", "Sc", "Sc", "Sc", "Sc", "Sc", "Sc", "Sc", "Sc", "Sc", "Sc", "Sc", "Sc", "Sc", "Sc", "Sc", "Sc", "Sc", "Sc", "Sc", "Sc", "Sc", "Sc", "Sc", "Sc", "Sc", "Sc", "Sc", "Sc", "Sc", "Sc", "Sc", "Sc", "Sc", "Sc", "Sc", "Sc", "Sc", "Sc", "Sc", "Sc", "Sc", "Sc", "Sc", "Sc", "Sc", "Sc", "Sc", "Sc", "Sc", "Sc", "Sc", "Sc", "Sc", "Sc", "Sc", "Sc", "Sc", "Sc", "Sc", "Sc", "Sc", "Sc", "Sc", "Sc", "Sc"], "positions_A": [[-7.229, -5.841, 22.014], [-8.29, -3.79, 22.54], [-6.209, -5.363, 19.084], [-9.763, -2.917, 20.713], [-9.874, -1.027, 22.248], [-7.66, -1.949, 19.196], [-11.581, 0.103, 20.82], [-11.434, 2.158, 22.169], [-9.741, 0.773, 19.221], [-6.125, -2.911, 22.265], [-5.326, -0.687, 22.726], [-4.016, -1.565, 19.36], [-7.556, -0.398, 22.123], [-7.732, 2.013, 22.288], [-5.51, 1.38, 19.439], [-9.578, 2.998, 20.833], [-9.589, 4.944, 22.467], [-7.883, 3.89, 19.351], [-3.876, 0.388, 20.954], [-3.939, 2.573, 22.202], [-1.755, 1.533, 19.273], [-6.003, 3.364, 20.955], [-6.086, 5.542, 22.34], [-4.747, 4.858, 19.284], [-8.125, 6.758, 22.129], [-7.57, 9.018, 22.59], [-6.458, 8.048, 19.266], [-0.171, 0.308, 20.826], [-0.041, 2.414, 22.25], [1.679, 0.976, 19.259], [-1.99, 3.492, 21.096], [-2.45, 5.652, 21.963], [-0.698, 4.676, 19.152], [-4.486, 6.728, 20.836], [-4.293, 8.789, 22.15], [-2.707, 7.676, 19.235], [-6.04, 9.965, 20.852], [-5.708, 12.099, 22.156], [-4.126, 10.9, 19.28], [-2.637, 9.676, 17.445], [-4.836, 7.08, 17.509], [-1.763, 6.31, 17.235], [-7.192, 4.892, 17.166], [-4.094, 3.816, 17.12], [-0.979, 3.063, 17.184], [-9.694, 2.642, 17.464], [-6.588, 1.71, 17.191], [-3.474, 0.61, 17.584], [-0.099, 0.054, 17.47], [-8.819, -0.702, 17.248], [-5.678, -1.636, 17.374], [-2.288, -2.536, 17.522], [-7.862, -4.026, 17.663], [-4.496, -4.762, 17.286], [-6.876, -7.1, 17.277], [-10.593, -1.33, 14.723], [-3.684, 5.85, 14.723], [-9.672, -4.52, 14.723], [-5.987, 3.457, 14.723], [-2.763, 2.659, 14.723], [-8.751, -7.711, 14.723], [-8.29, 1.064, 14.723], [-5.066, 0.266, 14.723], [-1.842, -0.532, 14.723], [-11.514, 1.861, 14.723], [-7.369, -2.127, 14.723], [-4.145, -2.925, 14.723], [-4.606, 9.041, 14.723], [-6.448, -5.318, 14.723], [-6.908, 6.648, 14.723], [-9.211, 4.254, 14.723], [-2.763, 9.572, 12.149], [-5.066, 7.179, 12.149], [-1.842, 6.382, 12.149], [-7.369, 4.786, 12.149], [-4.145, 3.988, 12.149], [-0.921, 3.191, 12.149], [-9.672, 2.393, 12.149], [-6.448, 1.595, 12.149], [-3.224, 0.798, 12.149], [0.0, 0.0, 12.149], [-8.751, -0.798, 12.149], [-5.527, -1.595, 12.149], [-2.303, -2.393, 12.149], [-7.829, -3.988, 12.149], [-4.606, -4.786, 12.149], [-6.908, -7.179, 12.149], [-10.593, -1.33, 9.541], [-3.684, 5.85, 9.541], [-9.672, -4.52, 9.541], [-5.987, 3.457, 9.541], [-2.763, 2.659, 9.541], [-8.751, -7.711, 9.541], [-8.29, 1.064, 9.541], [-5.066, 0.266, 9.541], [-1.842, -0.532, 9.541], [-11.514, 1.861, 9.541], [-7.369, -2.127, 9.541], [-4.145, -2.925, 9.541], [-4.606, 9.041, 9.541], [-6.448, -5.318, 9.541], [-6.908, 6.648, 9.541], [-9.211, 4.254, 9.541], [-2.763, 9.572, 7.018], [-5.066, 7.179, 7.018], [-1.842, 6.382, 7.018], [-7.369, 4.786, 7.018], [-4.145, 3.988, 7.018], [-0.921, 3.191, 7.018], [-9.672, 2.393, 7.018], [-6.448, 1.595, 7.018], [-3.224, 0.798, 7.018], [0.0, 0.0, 7.018], [-8.751, -0.798, 7.018], [-5.527, -1.595, 7.018], [-2.303, -2.393, 7.018], [-7.829, -3.988, 7.018], [-4.606, -4.786, 7.018], [-6.908, -7.179, 7.018]]}}], "notes_on_the_results": {"notes": ["in the first cell, the contact's top atoms have rearranged, by up to 0.51 Å over the learned potential's relaxation and DFT's, while the slab's underside was held flat, so the barriers and the step in the vacuum level include any change that this makes in the contact", "a bond in the sheet has changed by over 10%, so the barriers only say where the free sheet's edges would lie"]}, "run_times": ["starting structure from the learned potential PET-MAD, 2 runs (103 to 119 atoms): 73 to 108 s each on 16 vCPUs (AMD EPYC).", "r²SCAN+rVV10 relaxation in our DFT code, 4 runs (103 to 119 atoms): 486 to 2,510 s each on 60 vCPUs (AMD EPYC).", "r²SCAN+rVV10 single point in our DFT code, 2 runs (103 to 119 atoms): 224 to 334 s each on 60 vCPUs (AMD EPYC).", "r²SCAN+rVV10 single points on the whole and its two parts in our DFT code, 2 runs (103 to 119 atoms): 222 to 378 s each on 60 vCPUs (AMD EPYC)."]}